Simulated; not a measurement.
{"formula": "InCrSe3", "space_group": "Pnma", "property": "effective masses", "method": {"name": "r²SCAN+rVV10 without spin–orbit coupling or phonons, as the bare bands' conductivity masses, averaged over each edge's carriers at 300 K", "program": "The DFT code and BoltzTraP2 26.3.1", "known_error": "We have no test on magnets, whose masses depend strongly on the functional."}, "notes": ["A carrier's mass is the harmonic mean over directions.", "The distance to the next band is the least at one k-point, among the states within 0.1 eV of the edge.", "Spin–orbit coupling on its heavy atoms can change the masses markedly.", "The moments are held in their order, which a real crystal may have lost at 300 K. Another order, even of nearly the same energy, can halve or double a heavy mass.", "Coordinates of k are in the reciprocal axes of the conventional cell.", "The remaining notes are on the crystal's structure and ground state.", "Without a U, the gap in r²SCAN+rVV10 of a compound with moments on an open d shell can be several times too narrow.", "r²SCAN+rVV10 can choose the wrong magnetic order, or give one to a crystal that really has none."], "structure": {"cell": {"a": 10.581, "b": 3.862, "c": 12.696}, "sites": [["In", "4c", 0.2238, 0.25, 0.1985], ["Cr", "4c", 0.4099, 0.25, 0.8911], ["Se", "4c", 0.2514, 0.25, 0.4004], ["Se", "4c", 0.4359, 0.25, 0.6861], ["Se", "4c", 0.4304, 0.25, 0.0911]], "relaxed_in": "r²SCAN+rVV10", "starting_structure": "a calculated one from the Alexandria database"}, "values": {"electron_mass_mₑ": 2.5, "electron_masses_by_direction_mₑ": {"along b": 1.8, "along a": 2.5, "along c": 4.4}, "electron_density_of_states_mass_mₑ": 5.3, "effective_density_of_conduction_states_at_300_K_per_cm3": 3.1e+20, "conduction_bottom_at": "near k = (0.46, 0.31, 0.5)", "distance_to_the_next_conduction_band_of_its_spin_eV": 0.0, "hole_mass_mₑ": 1.6, "hole_masses_by_direction_mₑ": {"along c": 1.4, "along a": 1.5, "along b": 2.2}, "hole_density_of_states_mass_mₑ": 3.3, "effective_density_of_valence_states_at_300_K_per_cm3": 1.5e+20, "valence_top_at": "near k = (0, 0.07, 0)", "distance_to_the_next_valence_band_of_its_spin_eV": 0.0}, "ground_state": {"method": "r²SCAN+rVV10", "program": "dft", "energy_above_hull_meV_per_atom": 31, "magnetic_order": "antiferromagnetic"}, "run_times": {"this_property": ["r²SCAN+rVV10 single point with band energies, 7 runs (20 atoms, 84 k-points, spin-polarised): from 29 s (bands at 2 k-points) to 3.6 min (bands at 320 k-points) on 16 vCPUs (AMD EPYC), summing to 12 min.", "BoltzTraP2, band interpolation and Boltzmann transport (20 atoms, 16 bands, 612 irreducible k-points): 16 s on 4 vCPUs (Intel Xeon).", "Together these used 3.2 vCPU-hours."]}}